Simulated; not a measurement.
{"series": "Capture at the levels of P_Ge–Sb_Ge in germanium", "what_changes": "the charge", "about": "These values are gathered from the members' own records, and the series may have further members that aren't given here. A pair of members is compared in the methods that have both. The methods disagree on it if two put it in opposite orders, each by more than any stated margin, and it's otherwise too close to tell if one is within that margin. Signs are counted likewise. A percentage is null where the mean size is within the margin. Agreement between methods doesn't show that they're right.", "quantities": [{"quantity": "the level above the valence band, in eV", "methods_and_checks": ["DFT, in supercells of 120 to 224 sites, with the screened hybrid HSE06, r²SCAN with 1/ε∞ of exact exchange (DD-r²SCAN), the middle-range hybrid HISS and plain r²SCAN. Each has its own band edges and its own curves, along the line between the two charges' minima. A small v is a vacancy. HSE06's levels passed their lab check, missing 55 measured ones, mostly in Si, Ge and GaN, by 0.13 eV on average (10% of the gap), while HISS's and r²SCAN's failed it. HSE06's differences within a host missed by 0.14 eV, nearly their own mean size, its only three in oxides were about 0.4 eV too shallow, and no gate oxide or silicon nitride was checked."], "members": [{"member": "(+2/+1)", "note": "+1 is never the stable charge. Its own record has further notes.", "HSE06": 0.48, "DD-r²SCAN": 0.38, "HISS": 0.65}, {"member": "(+1/0)", "note": "+1 is never the stable charge. Its own record has further notes. In P_Ge–Sb_Ge(0), P has left its site.", "HSE06": 0.31, "DD-r²SCAN": 0.32, "HISS": 0.54}], "agreement": {"margin": 0.03, "all methods": {"on_each_member's_sign": {"disagree": 0}, "on_each_pair's_order": {"disagree": 0}}, "DD-r²SCAN against HSE06": {"on_each_member's_sign": {"disagree": 0}, "on_each_pair's_order": {"disagree": 0}, "mean_difference": -0.045, "mean_absolute_difference_as_percent_of_the_mean_size": 13.9, "mean_absolute_difference_in_changes_between_members_as_percent_of_their_mean_size": 64.7}, "HISS against HSE06": {"on_each_member's_sign": {"disagree": 0}, "on_each_pair's_order": {"disagree": 0}, "mean_difference": 0.2, "mean_absolute_difference_as_percent_of_the_mean_size": 50.6, "mean_absolute_difference_in_changes_between_members_as_percent_of_their_mean_size": 35.3}}}, {"quantity": "the mean of the two charges' relaxation energies, in eV", "methods_and_checks": ["DFT, in supercells of 120 to 224 sites, with the screened hybrid HSE06, r²SCAN with 1/ε∞ of exact exchange (DD-r²SCAN), the middle-range hybrid HISS and plain r²SCAN. Each has its own band edges and its own curves, along the line between the two charges' minima. A small v is a vacancy. These missed their lab check: 20 in HSE06, mostly in GaN, were too large by 0.17 eV on average (53% of their mean), as an offset and not a factor, though changes within a host were good to 28%."], "members": [{"member": "(+2/+1)", "note": "+1 is never the stable charge. Its own record has further notes. HSE06's, DD-r²SCAN's and HISS's rest on an extended curve."}, {"member": "(+1/0)", "note": "+1 is never the stable charge. Its own record has further notes. In P_Ge–Sb_Ge(0), P has left its site. HSE06's, DD-r²SCAN's and HISS's rest on an extended curve."}]}, {"quantity": "the classical barrier to capturing an electron, in eV, where the level is in the gap and the curves give one under 2.5", "methods_and_checks": ["DFT, in supercells of 120 to 224 sites, with the screened hybrid HSE06, r²SCAN with 1/ε∞ of exact exchange (DD-r²SCAN), the middle-range hybrid HISS and plain r²SCAN. Each has its own band edges and its own curves, along the line between the two charges' minima. A small v is a vacancy. These missed their lab check: half of 16 in HSE06 were 0.12 to 2.3 eV where the measured activation energy is under 0.09, so a high one doesn't show that the real capture is slow."], "members": [{"member": "(+2/+1)", "note": "+1 is never the stable charge. Its own record has further notes. HSE06's, DD-r²SCAN's and HISS's rest on an extended curve.", "HSE06": 0.05, "DD-r²SCAN": 0.02, "HISS": 0.08}, {"member": "(+1/0)", "note": "+1 is never the stable charge. Its own record has further notes. In P_Ge–Sb_Ge(0), P has left its site. HSE06's, DD-r²SCAN's and HISS's rest on an extended curve.", "HSE06": 0.0, "DD-r²SCAN": 0.0, "HISS": 0.01}], "agreement": {"margin": 0.03, "all methods": {"on_each_member's_sign": {"agree": 0, "disagree": 0}, "on_each_pair's_order": {"agree": 0, "disagree": 0}}, "DD-r²SCAN against HSE06": {"on_each_member's_sign": {"agree": 0, "disagree": 0}, "on_each_pair's_order": {"agree": 0, "disagree": 0}, "mean_difference": -0.015, "mean_absolute_difference_as_percent_of_the_mean_size": null, "mean_absolute_difference_in_changes_between_members_as_percent_of_their_mean_size": 60.0}, "HISS against HSE06": {"on_each_member's_sign": {"disagree": 0}, "on_each_pair's_order": {"disagree": 0}, "mean_difference": 0.02, "mean_absolute_difference_as_percent_of_the_mean_size": null, "mean_absolute_difference_in_changes_between_members_as_percent_of_their_mean_size": 40.0}}}, {"quantity": "the classical barrier to capturing a hole, in eV, where the level is in the gap and the curves give one under 2.5", "methods_and_checks": ["DFT, in supercells of 120 to 224 sites, with the screened hybrid HSE06, r²SCAN with 1/ε∞ of exact exchange (DD-r²SCAN), the middle-range hybrid HISS and plain r²SCAN. Each has its own band edges and its own curves, along the line between the two charges' minima. A small v is a vacancy. These missed their lab check: half of 16 in HSE06 were 0.12 to 2.3 eV where the measured activation energy is under 0.09, so a high one doesn't show that the real capture is slow."], "members": [{"member": "(+2/+1)", "note": "+1 is never the stable charge. Its own record has further notes. DD-r²SCAN's rests on an extended curve.", "HSE06": 0.04, "DD-r²SCAN": 0.01, "HISS": 0.06}, {"member": "(+1/0)", "note": "+1 is never the stable charge. Its own record has further notes. In P_Ge–Sb_Ge(0), P has left its site.", "DD-r²SCAN": 0.08, "HISS": 0.03}]}]}